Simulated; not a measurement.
{"formula": "Li2GeF6", "space_group": "P4_2/mnm", "property": "point defect", "of": {"defect": "interstitial Li"}, "method": {"name": "r²SCAN supercell at one k-point, searched from several starting structures in PBEsol, corrected for its size, and set against HSE06's band edges", "program": "VASP 6.6.1, with our DFT code for the band edges and the permittivity, and pydefect 0.10.1 for the correction"}, "notes": ["Charges from +1 to −1 were calculated, in a supercell of 90 atoms whose images lie 9.9 Å apart. There, at one mean-value k-point, away from Γ, VASP relaxed seven defect structures with PBEsol, and then, with r²SCAN, the best at each charge that the defect held. A relaxation stops, often at its first step in the second functional, once it is predicted to gain under 4 meV more in the first or 8 meV in the second, and that gain is counted. One that runs out of steps may have up to 50 meV left. The size correction (after Kumagai and Oba) uses a static permittivity of 5.6 to 6.3 by axis.", "Only its likeliest places were calculated, so a lower one may have been missed. Only the nearest neighbours are listed, so longer bonds may be left out. HSE06 often makes so wide a gap too narrow, by a few tenths of an eV or, in the widest, by over 2 eV, so levels may lie further from one edge or both than is given, and one just inside the true gap may be missed. The edges' error also passes into the formation energies of charged states, and of those with a shallow or localised carrier.", "The remaining notes are on the crystal's structure and ground state.", "The gap of a halide in r²SCAN is typically 25 to 35% too narrow, by our tests."], "caution": "Some of these results are doubtful; see the notes after them.", "structure": {"cell": {"a": 4.558, "c": 8.756}, "sites": [["Li", "4e", 0, 0, 0.3384], ["Ge", "2a", 0, 0, 0], ["F", "4f", 0.2805, 0.2805, 0], ["F", "8j", 0.3096, 0.3096, 0.3493]], "relaxed_in": "r²SCAN", "starting_structure": "a calculated one from the Materials Project"}, "values": {"host_band_gap_eV": 8.81, "stable_charges": [1], "further_charges_may_be_stable": true, "transition_levels": [], "formation_energy_with_fermi_level_at_valence_band_top_eV": {"+1": -4.61}, "formation_energy_with_fermi_level_in_mid_gap_eV": -0.2, "growth_for_these_energies": {"favours_the_defect": "most", "chemical_potentials_from_elements_at_0_K_eV": {"Li": -2.84}, "in_equilibrium_with": ["elemental Ge", "solid LiF from the Materials Project"]}, "opposite_growth": {"chemical_potentials_from_elements_at_0_K_eV": {"Li": -5.9}, "in_equilibrium_with": ["F₂ gas at 1000 K and 1 bar", "solid LiGeF₅ from Alexandria"], "adds_to_formation_energy_eV": 3.06}}, "ground_state": {"method": "r²SCAN", "program": "our DFT code", "energy_above_hull_meV_per_atom": 0, "magnetic_order": "none"}, "notes_on_the_results": {"notes": ["Aligned by the mean electrostatic potential, HSE06's valence-band top lies 1.16 eV below r²SCAN's, and its conduction-band bottom 0.47 eV above r²SCAN's, whose gap is 7.19 eV with the supercell's settings. Unless it is said below, a deep level stays put while those edges move, so its depth changes by that edge's shift.", "At a charge of +1, it has 4 F at 1.85 Å. At a charge of −1, it has 4 F at 1.77 to 1.97 Å.", "From its element at 0 K, whatever else that would form, it costs 2.84 eV less.", "The following capture's numbers are only for information, and aren't settled, since the energy of one of its two charges isn't. At a charge of −1 the defect can capture a hole from the valence-band top, which frees 6.61 eV. The atoms then move, by 2.8 amu^½ Å in mass-weighted distance, and give 2.15 eV to phonons, so the emission peaks at 4.46 eV. Of that relaxation, 0.57 eV is the correction for the cell's size, mostly for the ions' polarisation beyond it. The motion and its forces are only those within the cell. By the forces that set off that motion, the phonons' mean energy is 55 meV, and so the Huang–Rhys factor is 39. That makes the band 0.81 eV wide at half its height in the cold, and 0.91 eV at 300 K. The two states' parabolas cross 2.3 eV up, which is the classical barrier to capture without light. Any error in HSE06's gap passes into these energies. This capture is at the level (0/−1), 6.61 eV above the valence-band top and 2.20 eV below the conduction-band bottom. That isn't among the levels above, since the state at a charge of 0 misses being stable by 0.30 eV where it comes nearest. In that state, with one unpaired electron and 46% of the atoms' spin on one Ge, it has 4 F at 1.80 to 1.96 Å.", "At a charge of −1 the defect has more electrons than its kind usually holds. The extra electrons may be trapped on the host's atoms beside it, and no run shows whether they would be lower if trapped far away.", "At a charge of −1, but for the move of the conduction-band bottom to HSE06's, electrons are bound hardly more deeply than in the perfect crystal, if at all, and may lie on the host. So that charge isn't counted. Whether a charge more negative than +1 is stable isn't known, since that turns on an energy that this method can't give.", "These numbers aren't settled, and are only for information. With the Fermi level at the valence-band top, the formation energy came out at 2.59 eV at a charge of 0 and 9.20 eV at −1. Counted from the valence-band top, the runs put the level (+1/−1) at 6.90 eV.", "F₂ is taken as no richer than at 1000 K and 1 bar, and all else is at 0 K. With the Fermi level less than 4.61 eV above the valence-band top its energy is below zero, so it would form until it had pushed the Fermi level back."], "on_the_method": {"known_error": "This sort of defect wasn't checked systematically, but donors' levels deeper than 0.1 eV were 0.4 eV from measured ones on average, and anion vacancies' 0.6 eV; formation energies were 0.5 eV off for Schottky and Frenkel pairs, nearly all in halides, and a like calculation of neutral oxygen vacancies was 0.8 eV off."}}, "run_times": {"this_property": ["Our DFT code, r²SCAN single point (18 atoms, 75 k-points): 6 s on 4 vCPUs (AMD EPYC).", "Our DFT code, HSE06 single point with band energies (18 atoms, 32 k-points, bands at 1 k-point): 19 s on 16 vCPUs (Intel Xeon).", "Our DFT code, r²SCAN single point with band energies (18 atoms, 128 k-points, bands at 4 k-points): 16 s on 4 vCPUs (Intel Xeon).", "Our DFT code, r²SCAN DFPT Γ-point phonons, permittivity and Born charges with their ground state (18 atoms, 75 k-points, further k-points of its own for the field's response): 36 s on 16 vCPUs (AMD EPYC).", "pydefect, finite-size charge corrections, 8 runs: 2 s each on 4 vCPUs, summing to 16 s.", "Its runs, timed or not, include those on the perfect crystal, and any on an element, but not those behind its hull of competing phases."]}}